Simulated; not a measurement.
{"formula": "CoBr2", "space_group": "P2_1/m", "property": "relaxed structure and ground state", "method": {"name": "PBEsol", "program": "VASP 6.6.1", "in_general": "The crystal is relaxed with density functional theory in VASP, a plane-wave PAW code, using PBEsol, a GGA functional, with spin. DFT starts from a learned potential's guess (PET-MAD or PET-OMat) where that lies near the starting structure, and from the starting structure too where the guess goes far. A few collinear magnetic orders are tried wherever a moment survives, and the relaxation keeps the starting symmetry unless such an order lowers it. All this is at 0 K, for perfectly ordered crystals, without zero-point energy, spin–orbit coupling, a Hubbard U or long-range dispersion forces. VASP gives the energies, forces and stresses, and our own optimiser moves the atoms and the cell, with the stress corrected for the finite cutoff."}, "caution": "Some of these results are doubtful; see the notes after them.", "structure": {"cell": {"a": 6.025, "b": 3.626, "c": 6.461, "beta": 90.84}, "sites": [["Co", "2e", 0.2139, 0.25, 0.4986], ["Br", "2e", 0.5945, 0.25, 0.7065], ["Br", "2e", 0.9034, 0.25, 0.2582]], "relaxed_in": "PBEsol", "starting_structure": "a calculated one from the Materials Project", "before_relaxation": {"space_group": "P-3m1", "cell": {"a": 3.743, "c": 6.413}, "sites": [["Co", "1a", 0, 0, 0], ["Br", "2d", "1/3", "2/3", 0.222]]}}, "values": {"volume_Å3_per_atom": 23.52, "density_g_per_cm3": 5.15, "formation_energy_eV_per_atom": -0.267, "band_gap_eV": 0.27, "least_direct_gap_eV": 0.27, "magnetic_order": "antiferromagnetic", "net_spin_moment_μB_per_formula_unit": 0.0, "largest_atomic_spin_moment_μB": 2.32}, "notes_on_the_results": {"notes": ["Relaxed CoBr₂: space group P2_1/m, 6 atoms in the primitive cell, 23.52 Å³ per atom, 5.15 g/cm³", "The crystal began in space group P-3m1 with 3 atoms in the primitive cell, and lost some of that symmetry.", "Neighbours: Co has 6 Br at 2.41 to 2.64 Å [CoBr₆ octahedron, angles 82 to 100°]. Br1 has 3 Co (2 at 2.53 and 1 at 2.64 Å). Br2 has 3 Co (1 at 2.41 and 2 at 2.51 Å). The shortest Co–Co distance is 3.15 Å.", "The strongest bonds, judged by their lengths, form layers, and the shortest contact between those is Br–Br at 3.99 Å.", "Formation energy: −0.267 eV per atom, from ferromagnetic hcp Co (space group P6_3/mmc) and solid Br₂ (space group Cmce).", "Magnetism: antiferromagnetic, with no net moment. Spins are parallel out to 3.63 Å, and opposed in all of the Co–Co pairs at 3.89 Å. The spins form (100) layers 2.6 to 3.4 Å apart, two up and two down. The moments within atomic spheres, whose radii are about 0.4 of each atom's shortest bond and so grow with it, are Co ±2.32, Br1 ±0.07, Br2 ±0.19 μB.", "This is the lowest state found from 14 collinear starts. On the structure to which parallel spins first relaxed, rougher runs with fewer k-points give the states these energies in meV per Co, by the share of Co–Co pairs that are opposed: none at 3.63 Å and all at 6.34 Å, −7.2; this order (1/3 at 3.63 Å and none at 6.34 Å), −5.1; none at 3.63 Å and half at 6.34 Å, −3.7; parallel, 0. With each relaxed and with the full k-points, this state lies 27 meV per Co below parallel spins. The order that is lowest in the list ends 71 meV per Co above this one. It seems to lack the change of structure that this one has. So that difference may be no coupling of the spins, and the pattern of the opposed spins is in doubt. The list leaves out further states, from +4.7 up.", "This order ends lower than in the list, after a relaxation that strains the crystal by up to 4.3% and shifts atoms by up to 0.23 Å.", "Parallel spins gain 52 meV per Co on leaving the crystal's symmetry, under which the electrons share a degenerate level's orbitals equally. That comes from filling some of those orbitals rather than others, together with the distortion, and mostly from the filling if the atoms hardly move. The comparison of the orders allows for it.", "Band gap (PBEsol): 0.27 eV, direct. That is in the zone of the magnetic cell, which is twice as large as the crystal's primitive cell and folds its bands."], "on_the_method": {"caveats": ["The order that is lowest in the list ends 71 meV per Co above this one. It seems to lack the change of structure that this one has. So that difference may be no coupling of the spins, and the pattern of the opposed spins is in doubt."]}}, "run_times": {"this_calculation": ["VASP, PBEsol single point, 18 runs (light settings): from 8 s (3 atoms, 196 k-points) to 2.8 min (12 atoms, 64 k-points, spin-polarised) on 16 vCPUs, summing to 18 min.", "The learned potential PET-OMat, finite-difference Hessian to precondition DFT's relaxation, 13 runs: from 9 s (3 atoms) to 12 s (12 atoms) on 4 vCPUs, summing to 2.1 min.", "VASP, PBEsol relaxation, 13 runs: from 51 s (3 atoms, 375 k-points, 4 steps) to 62 min (6 atoms, 1,152 k-points, spin-polarised, 7 steps) on 16 vCPUs, summing to 3.6 h.", "VASP, PBEsol single point with band energies (12 atoms, 576 k-points, bands at 171 k-points, spin-polarised): 28 min on 16 vCPUs (AMD EPYC).", "Together these used 70 vCPU-hours."]}}